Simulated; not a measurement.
{"formula": "WSe2", "space_group": "P6_3/mmc", "property": "the optical frequencies, with the atoms that move in each", "method": {"name": "lattice dynamics at Γ, starting from the crystal as relaxed in PBEsol", "program": "our DFT code", "run_in": "PBEsol", "as_run": ["Our DFT code calculated the vibrations at Γ by perturbation theory in PBEsol, for the relaxed crystal."], "in_general": "The harmonic frequencies at the zone centre of the primitive cell are calculated in the ground state's own method and magnetic order, for a metal or an insulator. They leave out the longitudinal shift, anharmonicity and the rest of the zone, so they can't show that a crystal is stable. Against 15 or more crystals' measurements, r²SCAN's and HSE06's highest frequency was typically 2 or 3% off, more if soft. Our DFT code gives the force constants, or VASP the forces on displaced atoms, from which our own scripts take them. The scripts impose the crystal's symmetry and the acoustic sum rule, and find the modes."}, "notes": ["Our DFT code calculated the vibrations at Γ by perturbation theory in PBEsol, for the relaxed crystal."], "caution": "Some of these results are doubtful; see the notes after them.", "values": {"lowest_optical_vibration_at_Γ_in_cm⁻¹": 19, "highest_vibration_at_Γ_without_the_longitudinal_shift_in_cm⁻¹": 306}, "structure": {"cell": {"a": 3.271, "c": 13.224}, "sites": [["W", "2c", "1/3", "2/3", 0.25], ["Se", "4f", "1/3", "2/3", 0.6234]], "relaxed_in": "PBEsol", "starting_structure": "a measured one from the Crystallography Open Database"}, "notes_on_the_results": {"notes": ["Optical vibrations at Γ in cm⁻¹, each with the element that has the largest share of its kinetic energy: 19 (×2, 54% W), 27 (54% W), 173 (×2, 100% Se), 174 (×2, 100% Se), 245 (×2, 54% Se), 246 (×2, 54% Se), 247 (100% Se), 248 (100% Se), 305 (54% Se), 306 (54% Se). In a polar crystal these are the transverse frequencies.", "The lowest frequency is too near zero to tell whether the crystal would distort, since for such a vibration a real one under 20 cm⁻¹ can't be told from an imaginary one.", "Each element's frequency in cm⁻¹, if one of its atoms moved in every primitive cell, all in step, with the other atoms held, as a root mean square over sites and directions: W 182 and Se 199. That leaves out the forces between an atom and its own copies, the nearest 3.3 Å away, so an atom that moved alone could be far faster. The root mean square of all the frequencies at Γ, with the three acoustic ones as zero, is 193 cm⁻¹."], "on_the_method": {"caveats": ["The lowest frequency is too near zero to tell whether the crystal would distort, since for such a vibration a real one under 20 cm⁻¹ can't be told from an imaginary one."]}}, "run_times": {"this_calculation": ["Our DFT code, PBEsol DFPT Γ-point phonons with their ground state (6 atoms, 128 k-points): 17 s on 4 vCPUs (AMD EPYC)."]}}